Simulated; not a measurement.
{"subject": "Diffusion of one Mo adatom on Rh(111) under 1.5% of biaxial compression", "series": ["Adatoms on Rh(111) under 1.5% of biaxial compression, in which the adatom changes", "Mo adatoms on Rh(111), under strain, in which the biaxial strain changes"], "substrate": "The cell has Rh₆₄ and one adatom, in 10.53 × 10.53 Å at 60°, and is 22.1 Å high. It was cut from the fcc crystal (a = 3.780 Å in PBEsol), with close-packed rows along x, and its lowest 32 atoms are held. The clean slab was relaxed in each semilocal method, also from one random shake, which found nothing lower by over 0.02 eV. No other reconstruction was tried, whatever the real face does.", "method": {"PBEsol": "Plane-wave PAW in the DFT code, with a cutoff of 420 eV (the middle of a smooth one), 3 × 3 k-points centred on Γ, Gaussian smearing of 0.15 eV extrapolated to zero, and a dipole correction. Sites and saddles were run without spin, unless a test of each found a lower magnetic state. Each site and saddle is converged to 0.03 eV/Å on DFT's own forces, and each saddle's DFT curvature along its path is negative or nearly zero, unless a doubt says otherwise. Forces had an SCF tolerance of 1e-6 eV an atom, which is looser than the default. Each energy had the default, and the program's search for lower electronic states. In a magnetic slab that search keeps the order of the slab's moments.", "r²SCAN+rVV10": "Converged in the same way at its own lattice constant (+0.2%), with a cutoff of 450 eV. Its points began at PBEsol's, and it had no search of its own for other sites or paths.", "RPBE": "Converged in the same way at its own lattice constant (+1.9%), with a cutoff of 420 eV. Its points began at PBEsol's, and it had no search of its own for other sites or paths.", "search": "The learned potential PET-MAD-S v1.6.0, corrected to this case's 11 PBEsol points, proposed the structures. From 6 unlike places it found 2 sites and traced 2 paths between sites, and 4 exchanges with one surface atom, of which DFT followed the lowest if it came within about 0.6 eV of the hops. Every energy here is DFT's, but which sites a saddle joins, and the stability of each point in other directions, rest on that corrected potential. An exchange that DFT didn't follow can still end far below the adatom's lowest site.", "left_out": "The energies have no zero-point or thermal part, and no spin–orbit coupling. The cell is neutral, and the surface has no defects but those named."}, "known_errors": ["No measurement on a strained, capped, alloyed or partly covered metal was compared. Against 87 measured barriers on flat faces, mostly of metals, r²SCAN+rVV10's median error is 26% (0.08 eV), more often too high than too low, which misses our mark of 20%. Between cases that share an adatom or a substrate and differ by over 0.1 eV, it has the right order in 169 of 186 pairs, with a mean error of 47% of the mean difference. The measurements have errors too, and those of different laboratories sometimes differ severalfold. On the 67 that all three have, the median errors are 25% in r²SCAN+rVV10, 26% in PBEsol and 19% in RPBE.", "Against 26 measured adsorption energies of metal atoms, nearly all on metals, r²SCAN+rVV10's median error is 26% (0.53 eV; always guessing the measured median gives 15%), and it binds too strongly in 21. That misses our mark of 10%.", "A harder search from other starts, begun on another potential, was made for 24 random cases of this sort. It changed none of 31 barriers by over 0.03 eV, and 2 more had a value in only one of the searches. Rearranged structures are only met by chance, and it met one over 0.1 eV below the usual search's lowest in 1 of those cases. In one its lowest site was 1.6 eV (20%) higher.", "In 15 random cases on flat metals, two more layers with a finer k-mesh and more vacuum changed barriers by a mean of 0.01 eV (2% of their mean size) and at most 0.03 eV, and adsorption energies by a mean of 0.04 eV (1% or less of their mean size) and at most 0.14 eV. In 1 case the larger cell gave no barrier. In one more the two cells' lowest sites were unlike structures, 2.8 eV apart.", "In 11 random cases on flat metals, a wider cell changed barriers by a mean of 0.01 eV (3% of their mean size) and at most 0.07 eV, and adsorption energies by a mean of 0.04 eV (1% of their mean size) and at most 0.11 eV. In one more the two cells' lowest sites were unlike structures, 1.1 eV apart."], "meanings": "An adsorption energy is from the clean slab and the free atom, and is negative where the atom binds. A barrier for hopping is the highest saddle on the lowest route that was found from the adatom's lowest site to a copy of it, less that site's energy. A structure counts as rearranged, and not as a site, if an atom of the slab has left its place, or if the adatom lies over 2 Å below where it would touch the slab from above (by covalent radii).", "doubts": ["Some of these results are doubtful; see the notes after them."], "energies_eV": {"barrier for hopping, in the easiest direction": {"PBEsol": 0.415, "r²SCAN+rVV10": 0.405, "RPBE": 0.394}, "adsorption energy": {"PBEsol": -5.503, "r²SCAN+rVV10": -4.389, "RPBE": -4.214}}, "agreement_between_methods": ["The barrier for hopping spans 0.021 eV among these 3 methods, or 5% of their mean size.", "The adsorption energy spans 1.289 eV among these 3 methods, or 27% of their mean size.", "They agree on the sign of each energy that more than one of them gives."], "rates_per_second": {"about": "At 25, 100, 250 and 400 °C, for crossing one copy of that saddle from the site that its barrier counts from, by transition-state theory with no tunnelling or recrossing. Every method takes PBEsol's prefactors, which treat the adatom alone, on a held slab, as a quantum harmonic oscillator. The prefactors haven't been checked against measurements, and an error of 0.1 eV in a barrier changes a rate 49-fold at 25 °C and 5.6-fold at 400 °C.", "hopping, in the easiest direction": {"prefactor": "3.6e12, 3.5e12, 3.5e12, 3.5e12 (from vibrations of 4.1, 4.1 and 7.6 THz at the site, and 4.8 and 7.5 THz across the saddle)", "PBEsol": "3.4e5, 8.8e6, 3.5e8, 2.7e9", "r²SCAN+rVV10": "5.1e5, 1.2e7, 4.4e8, 3.3e9", "RPBE": "7.8e5, 1.7e7, 5.6e8, 3.9e9", "fastest_over_slowest": "2.3, 1.9, 1.6, 1.4"}}, "routes_in_PBEsol": {"barrier for hopping, in the easiest direction": "Routes of this height span the whole plane. On the corrected potential one of them has 2 moves, of 1.5 and 1.5 Å, and advances by (-2.6, 0.0) Å."}, "sites_and_saddles_in_PBEsol": {"lowest site": {"place": "an hcp hollow (above an atom of the second layer)", "nearest_neighbours_A": "3 Rh at 2.28", "height_over_the_clean_slab's_outermost_atom_A": 1.71, "most_displaced_atom_of_the_slab": "Rh, by 0.15 Å", "adatom's_Bader_charge_e": 0.71, "adatom's_Hirshfeld_moment_muB": 0.0, "change_in_the_work_function_eV": -0.89, "atoms_around_the_adatom_A": "Mo 0.00 0.00 0.00; Rh 0.00 -1.62 -1.61; Rh 1.41 0.81 -1.61; Rh -1.41 0.81 -1.61; Rh 2.65 -1.53 -1.69; Rh 0.00 3.06 -1.69; Rh -2.65 -1.53 -1.69; Rh 0.00 0.00 -3.87"}, "saddle of the hop": {"energy_over_the_lowest_site_eV": 0.415, "place": "a bridge", "nearest_neighbours_A": "2 Rh at 2.23, 1 Rh at 2.66", "height_over_the_clean_slab's_outermost_atom_A": 1.73, "most_displaced_atom_of_the_slab": "Rh, by 0.19 Å", "adatom's_Bader_charge_e": 0.69, "adatom's_Hirshfeld_moment_muB": 0.0, "change_in_the_work_function_eV": -0.88, "adatom's_rough_share_of_the_motion_along_the_path": 0.88, "atoms_around_the_adatom_A": "Mo 0.00 0.00 0.00; Rh -0.78 -1.24 -1.68; Rh 0.68 1.30 -1.68; Rh 1.88 -1.09 -1.54; Rh -2.02 1.16 -1.61; Rh 3.27 1.20 -1.71; Rh 0.60 -3.43 -1.71; Rh -3.38 -1.11 -1.72; Rh -0.73 3.49 -1.72; Rh -0.73 0.42 -3.89"}, "other site 1": {"energy_over_the_lowest_site_eV": 0.164, "place": "an fcc hollow (above no atom of the second layer)", "nearest_neighbours_A": "3 Rh at 2.28", "height_over_the_clean_slab's_outermost_atom_A": 1.78, "most_displaced_atom_of_the_slab": "Rh, by 0.18 Å", "adatom's_Bader_charge_e": 0.71, "adatom's_Hirshfeld_moment_muB": 0.0, "change_in_the_work_function_eV": -0.88, "atoms_around_the_adatom_A": "Mo 0.00 0.00 0.00; Rh -1.39 -0.80 -1.62; Rh 0.00 1.61 -1.62; Rh 1.39 -0.80 -1.62; Rh -2.66 1.54 -1.76; Rh 2.66 1.54 -1.76; Rh 0.00 -3.07 -1.76"}}, "clean_surface": {"work_function_eV": {"PBEsol": 5.33, "r²SCAN+rVV10": 5.27, "RPBE": 4.99}, "top_layer's_d_band_centre_from_the_Fermi_level_eV": {"PBEsol": {"Rh": -1.96}}, "largest_Hirshfeld_moment_of_an_atom_muB": {"PBEsol": 0.0, "r²SCAN+rVV10": 0.38, "RPBE": 0.0}}, "free_atom": {"moment_muB": {"PBEsol": 6.0, "r²SCAN+rVV10": 6.0, "RPBE": 6.0}}, "notes_on_the_results": {"doubts": ["The clean slab is magnetic in r²SCAN+rVV10 (up to 0.38 μB on an atom), but not in PBEsol and RPBE. That magnetism may be an error of the functional, which its values then carry."]}, "run_times": ["r²SCAN+rVV10 relaxation of a bulk metal in the DFT code (1 atoms): 9 s on 8 vCPUs (AMD EPYC).", "r²SCAN+rVV10 relaxation of a clean slab (64 atoms): 1,171 s on 16 vCPUs (AMD EPYC).", "PBEsol relaxation of a bulk metal in the DFT code (1 atoms): 8 s on 8 vCPUs (AMD EPYC).", "PBEsol relaxation of a clean slab, 2 runs (64 atoms): 50 to 258 s each on 16 vCPUs (AMD EPYC).", "search for sites and paths on the learned potential PET-MAD-S v1.6.0 (65 atoms): 192 s on 8 vCPUs (AMD EPYC).", "PBEsol single points that steer the search in the DFT code, 2 runs (65 atoms): 121 to 210 s each on 16 vCPUs (AMD EPYC).", "search for sites and paths on the learned potential PET-MAD-S v1.6.0, corrected to the DFT points so far, 2 runs (65 atoms): 168 to 200 s each on 8 vCPUs (AMD EPYC, Intel Xeon).", "PBEsol points that settle a minimum, and its search for lower states, in the DFT code, 2 runs (65 atoms): 204 to 295 s each on 16 vCPUs (AMD EPYC).", "PBEsol points that settle a saddle, and its search for lower states, in the DFT code (65 atoms): 387 s on 16 vCPUs (Intel Xeon 6975P-C).", "PBEsol single point of a clean slab, with the search for lower states, in the DFT code (64 atoms): 338 s on 16 vCPUs (AMD EPYC).", "PBEsol states of a free atom in the DFT code (1 atoms): 10 s on 8 vCPUs (AMD EPYC).", "PBEsol single points for the adatom's vibrations in the DFT code, 2 runs (65 atoms): 133 to 165 s each on 16 vCPUs (AMD EPYC, Intel Xeon).", "r²SCAN+rVV10 single point of a clean slab, with the search for lower states, in the DFT code (64 atoms): 376 s on 16 vCPUs (AMD EPYC).", "r²SCAN+rVV10 states of a free atom in the DFT code (1 atoms): 25 s on 8 vCPUs (AMD EPYC).", "r²SCAN+rVV10 points that settle a minimum, and its search for lower states, in the DFT code, 2 runs (65 atoms): 498 to 796 s each on 16 vCPUs (AMD EPYC, Intel Xeon).", "r²SCAN+rVV10 points that settle a saddle, and its search for lower states, in the DFT code (65 atoms): 1,519 s on 16 vCPUs (Intel Xeon 6975P-C).", "RPBE relaxation of a bulk metal in the DFT code (1 atoms): 8 s on 8 vCPUs (AMD EPYC).", "RPBE relaxation of a clean slab, 2 runs (64 atoms): 40 to 307 s each on 16 vCPUs (AMD EPYC, Intel Xeon).", "RPBE single point of a clean slab, with the search for lower states, in the DFT code (64 atoms): 496 s on 16 vCPUs (Intel Xeon).", "RPBE states of a free atom in the DFT code (1 atoms): 9 s on 8 vCPUs (AMD EPYC).", "RPBE points that settle a minimum, and its search for lower states, in the DFT code, 2 runs (65 atoms): 464 to 777 s each on 16 vCPUs (Intel Xeon).", "RPBE points that settle a saddle, and its search for lower states, in the DFT code (65 atoms): 378 s on 16 vCPUs (Intel Xeon)."]}